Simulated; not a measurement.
{"formula": "CsNa2Cl3·2H2O", "space_group": "C2/c", "property": "relaxed structure and formation energy", "method": {"name": "r²SCAN", "program": "dft", "known_error": "On oxides and halides in our tests, it missed measured formation enthalpies by 0.07 eV per atom and volumes by 1% on average. Its competing phases and elements may have used any of our builds. Put on one zero, their energies agreed within 0.13 meV per atom in nine of ten, but about one magnetic run in fifty ended in another state."}, "notes": ["A learned potential took the relaxation's first steps, and DFT finished it. No distortion of lower symmetry was looked for, except any that an order of spins or orbitals brings, so the crystal may be unstable against one.", "The hull is built from a list of measured and predicted phases of these elements, in the same method. Most of those were relaxed by a learned potential and then loosely by DFT, which in a few left the potential's cell as it was.", "The formation energy leaves out zero-point energy, which matters with so much hydrogen.", "A label such as Na1 counts that element's sites, in the structure's order.", "The gap in r²SCAN is typically 20 to 30% too narrow, by our tests."], "values": {"formation_energy_eV_per_atom": -1.597, "energy_above_hull_meV_per_atom": 0, "cohesive_energy_eV_per_atom": 3.41, "band_gap_eV": 5.59, "gap_is_direct": true, "least_direct_gap_eV": 5.59, "density_g_per_cm3": 2.55, "volume_Å3_per_atom": 17.43, "magnetic_order": "none", "dimensions_of_bonding": 3, "is_polar": false, "nearest_neighbours_Å": {"O–H": 0.97, "H–Cl": 2.15, "Na–O": 2.35, "Na–Cl": 2.79, "Cs–Cl": 3.42}, "neighbours": {"Cs": "8 Cl at 3.42 to 3.79 Å and 4 O (2 at 3.79 and 2 at 3.93 Å) [2 more O at 4.18 Å]", "Na1 and Na2": "2 O at 2.35 to 2.39 Å (169 to 180° apart) and 4 Cl at 2.79 to 2.99 Å [NaO₂Cl₄ octahedron, angles 82 to 98°]", "O": "2 H at 0.97 and 0.98 Å (103° apart), 2 Na at 2.35 and 2.39 Å (Na–O–Na 88°) and 2 Cs at 3.79 and 3.93 Å", "H1": "1 O at 0.98 Å, facing 1 Cl at 2.15 Å (O–H···Cl 168°)", "H2": "1 O at 0.97 Å, facing 1 Cl at 2.25 Å (O–H···Cl 165°)", "Cl1": "4 Na (1 at 2.81, 2 at 2.86 and 1 at 2.99 Å) and 2 Cs at 3.42 Å", "Cl2": "1 H at 2.15 Å (bonded to another atom), 2 Na at 2.79 and 2.83 Å (Na–Cl–Na 72°) and 3 Cs (1 at 3.52, 1 at 3.68 and 1 at 3.79 Å)"}, "shortest_distances_of_other_pairs_Å": {"Na–Na": 3.29}, "lowest_mixture_of_other_formulas": [{"formula": "H2O", "space_group": "Cmc2_1", "share_of_atoms": 0.5, "formation_energy_eV_per_atom": -1.045, "structure_is_from": "the Materials Project"}, {"formula": "NaCl", "space_group": "Fm-3m", "share_of_atoms": 0.333, "formation_energy_eV_per_atom": -2.098, "structure_is_from": "the Materials Project"}, {"formula": "CsCl", "space_group": "Pm-3m", "share_of_atoms": 0.167, "formation_energy_eV_per_atom": -2.248, "structure_is_from": "the Materials Project"}], "energy_above_that_mixture_meV_per_atom": 0}, "measured": ["Measured at an unlisted temperature: a = 17.140 Å, b = 5.832 Å, c = 10.705 Å and β = 127.38° (Acta Crystallographica B 40, 86, 1984; COD 2107398). The relaxed volume is 1.6% smaller. In the measured cell, the relaxed fractional coordinates put every atom within 0.07 Å of its measured place.", "Measured: volume 17.72 Å³/atom (diffraction)."], "structure": {"cell": {"a": 17.054, "b": 5.806, "c": 10.627, "beta": 127.33}, "sites": [["Cs", "4c", 0.25, 0.25, 0], ["Na", "4a", 0, 0, 0], ["Na", "4e", 0, 0.335, 0.25], ["O", "8f", 0.1071, 0.2962, 0.1811], ["H", "8f", 0.1133, 0.4348, 0.1353], ["H", "8f", 0.1755, 0.251, 0.261], ["Cl", "4e", 0, 0.8199, 0.25], ["Cl", "8f", 0.1584, 0.2677, 0.5736]], "relaxed_in": "r²SCAN", "before_relaxation": {"source": "a measured one from the Crystallography Open Database", "space_group": "C2/c", "cell": {"a": 17.14, "b": 5.832, "c": 10.705, "beta": 127.38}, "sites": [["Cs", "4c", 0.25, 0.25, 0], ["Na", "4a", 0, 0, 0], ["Na", "4e", 0, 0.3348, 0.25], ["O", "8f", 0.1059, 0.2951, 0.18], ["H", "8f", 0.115, 0.427, 0.134], ["H", "8f", 0.174, 0.25, 0.254], ["Cl", "4e", 0, 0.8175, 0.25], ["Cl", "8f", 0.1586, 0.2667, 0.5728]]}}, "notes_on_the_results": {"notes": ["Through its 2 O and 4 Cl, each Na shares faces with 2 Na, and corners with 4 Na (Na–Cl–Na 111 to 180°). That count leaves out Cs.", "The formation energy is relative to bcc Cs, bcc Na, O₂ molecules, H₂ molecules and Cl₂ molecules.", "No other structure of this formula was found to lie lower.", "The relaxed crystal is itself among the listed phases, and the Materials Project or the COD lists a sample in its space group.", "No moments survive from a start with parallel spins.", "The band gap is direct, at Γ. The valence bands are as high at the zone-boundary point k = (1, 0, 0), to within 0.01 eV. Here k is in the reciprocal axes of the conventional cell."]}, "run_times": {"relaxation_and_ground_state": ["The learned potential PET-MAD, first guess at the structure, which DFT may not use (24 atoms): 17 s on 4 vCPUs (AMD EPYC).", "r²SCAN single point (24 atoms, 24 k-points, spin-polarised): 15 s on 4 vCPUs (AMD EPYC).", "r²SCAN single point (24 atoms, 108 k-points): 11 s on 16 vCPUs (AMD EPYC).", "r²SCAN relaxation (24 atoms, 24 k-points, 6 steps): 14 s on 16 vCPUs (AMD EPYC).", "r²SCAN single point with band energies, 2 runs (24 atoms, 24 k-points): 8 s (bands at 30 k-points) and 15 s (bands at 75 k-points) on 16 vCPUs (AMD EPYC).", "Together these used 15 vCPU-minutes."]}}